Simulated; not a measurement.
{"formula": "Li2O", "space_group": "Fm-3m", "property": "doping limits", "method": {"name": "r²SCAN supercells of the charged native defects, at one k-point, corrected for their size, and set against HSE06's band edges", "program": "VASP 6.6.1, with our DFT code for the band edges and the permittivity, and pydefect 0.10.1 for the correction", "known_error": "Where two crystals' limits differed by 0.75 eV or more, the one with the lower value had reached the higher measured carrier density in 26 of 26 p-type pairs, mostly against three oxides, and 36 of 47 n-type ones, and in wide gaps the limits can be too hopeful by 0.7 eV or more."}, "notes": ["The limits are from vacancies of Li and O; interstitial Li and O; the antisites O on Li and Li on O. Net charges are in brackets, with any spin. With its electrons paired, each is taken at its usual charges, or, if it has none, at growing charges of both signs, up to one that is too great for it, and beyond 4 only as far as its ions' full charges lead. Unpaired electrons are tried where one of those states has a level for them. A listed state needn't be the defect's stable one anywhere in the gap, and at a high charge may include carriers that the host traps beside it. The supercell has 81 atoms, and its images lie 9.7 Å apart. There, at one mean-value k-point, away from Γ, VASP relaxed 33 defect structures with PBEsol, and then, with r²SCAN, each defect's best at each charge that it held. A relaxation stops, often at its first step in the second functional, once it is predicted to gain under 4 meV more in the first or 8 meV in the second, and that gain is counted. One that runs out of steps may have up to 50 meV left. The size correction (after Kumagai and Oba) uses a static permittivity of 7.0.", "A limit is the Fermi level at which the first of these native defects costs nothing, and says nothing of whether a dopant dissolves or is shallow.", "The remaining notes are on the crystal's structure and ground state.", "The gap in r²SCAN is typically 20 to 30% too narrow, by our tests."], "caution": "Some of these results are doubtful; see the notes after them.", "structure": {"cell": {"a": 4.573}, "sites": [["Li", "8c", 0.25, 0.25, 0.25], ["O", "4a", 0, 0, 0]], "relaxed_in": "r²SCAN", "starting_structure": "a measured one from the Crystallography Open Database"}, "values": {"host_band_gap_eV": 6.66, "p_type_limit_above_valence_band_eV": null, "n_type_limit_below_conduction_band_eV": 1.56, "growth_for_these_limits": "the best for each doping", "are_only_lower_bounds": true}, "ground_state": {"method": "r²SCAN", "program": "our DFT code", "energy_above_hull_meV_per_atom": 0, "magnetic_order": "none"}, "notes_on_the_results": {"notes": ["Aligned by the mean electrostatic potential, HSE06's valence-band top lies 0.82 eV below r²SCAN's, and its conduction-band bottom 0.08 eV above r²SCAN's, whose gap is 5.76 eV with the supercell's settings. The chemical potentials are bounded by the crystal's competing phases, calculated in our DFT code with r²SCAN at 0 K, and by O₂ at 1000 K and 1 bar, with free energies from CODATA and the NIST-JANAF tables. Any lower form of its own formula is ignored.", "p-type limit: not settled, since the whole cell rearranged around one form of Li on O (3+), which might pin first. The structures that did settle put it at 0.01 eV or more, counted from the valence-band top into the gap. With the Fermi level at that value, interstitial Li (+) costs nothing. This is with chemical potentials, counted from the elements at 0 K, of −2.42 eV for Li and −1.10 eV for O, in equilibrium with O₂ gas at 1000 K and 1 bar.", "In that growth, with the Fermi level at the valence-band top, the formation energies, in the order in which the donors would pin it, are −0.01 eV for interstitial Li (+), 0.29 eV for the O vacancy (2+), 1.45 eV for Li on O (3+), 3.01 eV for Li on O (2+, spin 1/2), 2.42 eV for the O vacancy (+, spin 1/2), 2.58 eV for O on Li (+, spin 1) and 6.12 eV for Li on O (+). Interstitial Li (+) has 8 Li at 2.10 to 2.13 Å and 6 O at 2.17 to 2.22 Å.", "n-type limit: 1.56 eV, counted from the conduction-band bottom into the gap. With the Fermi level there, the Li vacancy (−) costs nothing. This is in the growth that favours n-type doping most, with chemical potentials, counted from the elements at 0 K, of 0.00 eV for Li and −5.95 eV for O, in equilibrium with elemental Li.", "In that growth, with the Fermi level at the conduction-band bottom, the formation energies, in the order in which the acceptors would pin it, are −1.56 eV for the Li vacancy (−), 1.23 eV for interstitial O (2−), 2.18 eV for O on Li (3−), 3.73 eV for O on Li (2−, spin 1/2), 9.14 eV for Li on O (4−, spin 1/2), 7.30 eV for Li on O (3−, spin 1), 5.73 eV for Li on O (2−, spin 1/2), 4.07 eV for interstitial O (−, spin 1/2), 5.66 eV for O on Li (−) and 5.93 eV for Li on O (−). Where a defect costs more at a greater charge, by these energies it never takes that charge with the Fermi level in the gap. Around the Li vacancy (−), its 4 nearest O (at first 1.98 Å away) move about 0.1 Å outwards, and its 6 nearest Li (at first 2.29 Å away) move about 0.25 Å inwards.", "HSE06 often falls short in a gap this wide. DD-RSH-CAM, a hybrid whose exact exchange follows the crystal's screening in r²SCAN, puts the band edges 9.1 eV apart, by our DFT code and without spin–orbit coupling. In oxides that is often 0.5 eV or more too wide. With its edges in place of HSE06's, the same defects would give an n-type limit of 2.27 eV. That can't be trusted across so large a difference, but the limits from HSE06 are probably too hopeful.", "O on Li (3+) and O on Li (2+) are left out, since each doesn't hold that charge here, and takes electrons from the valence band or from distant atoms. Whether a defect holds a charge was tested only in PBEsol or r²SCAN, so a state that is left out might be held with the Fermi level between r²SCAN's band edge and HSE06's. A hole or an electron in a wide orbital that is made of a band's own states is taken to move with that band's edge from r²SCAN to HSE06. The formation energies above include that change, which is 0.15 eV for Li on O (−)."]}, "run_times": {"this_property": ["Our DFT code, r²SCAN single point (3 atoms, 7×7×7 k-mesh): 1 s on 4 vCPUs (AMD EPYC).", "Our DFT code, HSE06 single point with band energies (3 atoms, 6×6×6 k-mesh, bands at 1 k-point): 3 s on 16 vCPUs (Intel Xeon).", "Our DFT code, r²SCAN single point with band energies (3 atoms, 9×9×9 k-mesh, bands at 4 k-points): 1 s on 4 vCPUs (AMD EPYC).", "Our DFT code, r²SCAN DFPT Γ-point phonons, permittivity and Born charges with their ground state (3 atoms, 7×7×7 k-mesh): 3 s on 4 vCPUs (AMD EPYC).", "pydefect, finite-size charge corrections, 52 runs: 2 to 3 s each on 4 vCPUs, summing to 1.9 min.", "Our DFT code, r²SCAN DFPT permittivity and Born charges with their ground state (3 atoms, 7×7×7 k-mesh): 1 s on 4 vCPUs (AMD EPYC).", "Our DFT code, RPA@r²SCAN dielectric matrix at one q-point with its ground state (3 atoms, 16 k-points, 215 empty bands, 150 eV screening cutoff): 3 s on 4 vCPUs (Intel Xeon).", "Our DFT code, DD-RSH-CAM single point (3 atoms, 6×6×6 k-mesh): 7 s on 16 vCPUs (Intel Xeon).", "Our DFT code, DD-RSH-CAM's screened stand-in single point with band energies (3 atoms, 6×6×6 k-mesh, bands at 1 k-point): 3 s on 16 vCPUs (Intel Xeon).", "Its runs, timed or not, include those on the perfect crystal, and any on an element, but not those behind its hull of competing phases."]}}